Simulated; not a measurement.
{"step": "Si–H + H′₂ → Si–H′ + HH′", "site": "a dangling bond on Si, backed by three O", "place": "3.6 Å into the amorphous SiO₂ from interface 2, strained Si₀.₇₅Ge₀.₂₅(001) under SiO₂", "stack": "SiO₂ on strained Si₀.₇₅Ge₀.₂₅(001)", "series": ["a molecule that takes the H off one passivated site (at H113, a dangling bond on Si, backed by three O) in a stack of SiO₂ on strained Si₀.₇₅Ge₀.₂₅(001), by the molecule", "the step X–H + H′₂ → X–H′ + HH′ (X is the site's own atom), at the dangling bonds in a stack of SiO₂ on strained Si₀.₇₅Ge₀.₂₅(001)", "X–H + H′₂ → X–H′ + HH′ (X is the site's own atom), at the dangling bond that H113 leaves in a stack of SiO₂ on Si(001) (model 3), and in stacks of the same bonding, by the channel's share of Ge"], "model": "The clean cell has 208 atoms and is 10.9 × 10.9 Å in the plane. It repeats 18 Å of Si₀.₇₅Ge₀.₂₅ and 12 Å of amorphous SiO₂, with no vacuum. In the plane the Si₀.₇₅Ge₀.₂₅ has r²SCAN's lattice constant of Si (a = 5.444 Å). The alloy is ordered, but its atoms that bond to the film's anions are all Si, and so are those that bear H. Its band edges are those of a 16-atom cell of another order, which in r²SCAN lay within 0.06 eV (about 10% of the gap) of the mean of six random 64-atom ones. The film is one small, fully bonded network of about 2.2 g/cm³, which stands in for the glass. The channel's atoms with one, two and three bonds to O number 2, 5 and 2 at interface 1, and 2, 5 and 0 at interface 2. The cell has the bonds of a model of SiO₂ on Si(001). That is one of 48 networks that were annealed by switching bonds under a model of springs, with six H atoms on chosen sorts of site. The learned potential PET-MAD relaxed the lowest, and r²SCAN chose among eight for a low energy, a clean gap, a small field in the channel and a usual density. The cell was aged until 47 anneals and pushes with PET-MAD proposed nothing that r²SCAN put 0.01 eV lower. r²SCAN then relaxed its atoms and its period. A real interface has many local structures, and this is only one. The disorder of so small a cell leaves a built-in field of about 0.5 V/nm in the film, in HSE06, which shifts its levels with depth. The alloy's order has two planes of pure Si and two of half Ge in turn, which a trend with depth will follow. The three planes beside interface 2 have no Ge.", "method": "Plane-wave PAW DFT in our DFT code, with waves that fade out about a cutoff of 510 eV and end at 561, the one k-point (¼, ¼, ¼) and 0.01 eV of Gaussian smearing. A model of springs sketched routes for this step, with its possible partners and the sides from which they meet. A learned potential followed those, and proposed 3 routes. The meta-GGA r²SCAN took a single point at each one's top, and relaxed the ends of the lowest 1, with all atoms free in a fixed lattice. It ran a climbing-image nudged elastic band of five inner images on 1 of them. The screened hybrid HSE06 then relaxed that route's ends and band again. The values in the double range-separated hybrid HISS are single points on HSE06's structures. The values in r²SCAN+rVV10 and the GGA RPBE are single points on r²SCAN's structures. The periodic images of each stage's fitted dipole are removed by this study's own model of layered dielectrics. Every functional's start, top and end were solved with a search for lower electronic states. This is one step at one site of one model, and another mechanism can be lower. The energies have no vibrations, tunnelling or temperature.", "known_errors": "Against 10 measured activation energies of H₂'s reaction with dangling bonds and of the H's loss, with zero-point terms, HSE06 was 0.35 eV off on average (16% of their size). That missed our marks, but beat predicting no change between like cases. The others' mean misses were: HISS 0.36 eV (17%), r²SCAN 0.39 eV (18%). At the Si and Ge of a channel, its barriers counted from H₂ in the gas were on average 0.33 eV too low (21%), and its energies to free an H atom 0.48 eV too high (18%). Some of the measured barriers count from H₂ dissolved in the oxide, which could move that first error by 0.1 eV (6%) either way. Those are all in Si, SiGe, SiC or SiO₂, and no other material's, passivant's or step's energy was checked. In 162 cases drawn at random, a wider search from another seed found a top over 0.1 eV lower in r²SCAN for 11, by up to 1.05 eV (65% of its barrier). In 124 cases, VASP's r²SCAN barrier on the same structures differed by 0.01 eV on average (0.9%).", "conventions": "The reaction energy is the end's less the start's. Each is this route's own local minimum, with the reactants or the products side by side, and their lowest form can lie well under it. Atoms keep their numbers in the clean stack, but for added ones and the site's own H, which follow those, and z runs across the layers. Each near atom is given in one periodic image, so a bond may cross the cell's edge. An IAO charge is an atom's charge in our DFT code's intrinsic atomic orbitals.", "bonds_in_HSE06": {"broken": ["Si112–H209", "H210–H211"], "formed": ["Si112–H210", "H209–H211"]}, "barrier_eV": {"HSE06": 2.34, "HISS": 2.52, "r²SCAN": 2.34, "r²SCAN+rVV10": 2.35, "RPBE": 2.19}, "reverse_barrier_eV": {"HSE06": 2.7, "HISS": 2.85, "r²SCAN": 2.63, "r²SCAN+rVV10": 2.62, "RPBE": 2.69}, "reaction_energy_eV": {"HSE06": -0.35, "HISS": -0.33, "r²SCAN": -0.29, "r²SCAN+rVV10": -0.27, "RPBE": -0.5}, "eV over the neutral passivated site alone and H₂ in the gas": {"start": {"HSE06": 0.37, "HISS": 0.33, "r²SCAN": 0.28, "r²SCAN+rVV10": 0.18, "RPBE": 0.62}, "top": {"HSE06": 2.72, "HISS": 2.85, "r²SCAN": 2.62, "r²SCAN+rVV10": 2.53, "RPBE": 2.81}, "end": {"HSE06": 0.02, "HISS": 0.0, "r²SCAN": -0.01, "r²SCAN+rVV10": -0.09, "RPBE": 0.12}}, "agreement_of_the_functionals": {"spread_of_the_barrier": "0.33 eV, or 14% of HSE06's barrier", "all_give_the_reaction_energy_one_sign": true}, "paths": {"HSE06": {"distance_along_it_angstrom": [0.0, 1.55, 2.89, 4.04, 4.99, 6.39, 7.42], "uncorrected_energy_eV": [0.0, 0.16, 2.34, 0.63, 0.0, -0.32, -0.35], "lengths_angstrom": {"Si112–H209": [1.47, 1.47, 1.71, 2.54, 3.05, 3.57, 3.66], "Si112–H210": [2.75, 2.47, 1.66, 1.47, 1.46, 1.46, 1.46], "H209–H211": [2.42, 1.96, 1.01, 0.74, 0.74, 0.74, 0.74], "H210–H211": [0.74, 0.74, 1.13, 1.75, 1.89, 2.26, 2.69]}}, "r²SCAN": {"distance_along_it_angstrom": [0.0, 1.53, 2.94, 4.28, 5.3, 7.11, 7.7], "uncorrected_energy_eV": [0.0, 0.17, 2.34, 0.52, -0.03, -0.28, -0.29], "lengths_angstrom": {"Si112–H209": [1.47, 1.47, 1.72, 2.69, 3.21, 3.67, 3.75], "Si112–H210": [2.77, 2.53, 1.66, 1.47, 1.46, 1.46, 1.46], "H209–H211": [2.47, 1.99, 1.01, 0.74, 0.74, 0.74, 0.74], "H210–H211": [0.74, 0.74, 1.13, 1.78, 1.94, 2.43, 2.79]}}}, "hydrogen's_vibrations_in_r²SCAN": {"moving_atoms_with_all_others_held": ["H209", "H210", "H211"], "harmonic_modes_per_cm": {"start": [272, 336, 371, 464, 598, 834, 862, 2265, 4463], "top": ["1329i", 327, 750, 806, 1243, 1348, 1682, 1978, 2099], "end": [118, 156, 174, 245, 299, 819, 856, 2280, 4403]}, "zero_point_energy_to_add_eV": {"barrier": {"H": -0.014, "D": -0.01}, "reverse_barrier": {"H": 0.055, "D": 0.039}, "reaction_energy": {"H": -0.069, "D": -0.049}}}, "rates": {"about": "Estimates as (kT/h) exp(−barrier/kT), with any zero-point term above, and with no entropy or tunnelling. They are for atoms that already lie as at that end, so the supply of a reactant isn't in them. A barrier under 0.15 eV has none, nor has a path with no top between its ends, or an end that is held or that lies over a dip. The isotope ratio is from the harmonic partition functions of the modes above. An error of 0.1 eV is a factor of 18 at 125 °C, and of 6 at 400 °C.", "forward at 125 °C": {"log10_per_second": {"HSE06": -16.5, "HISS": -18.8, "r²SCAN": -16.5, "r²SCAN+rVV10": -16.7, "RPBE": -14.6}, "spread_in_decades": 4.2, "rate_over_that_with_D_for_every_moving_H": 2.0}, "forward at 400 °C": {"log10_per_second": {"HSE06": -4.3, "HISS": -5.6, "r²SCAN": -4.3, "r²SCAN+rVV10": -4.3, "RPBE": -3.1}, "spread_in_decades": 2.5, "rate_over_that_with_D_for_every_moving_H": 2.0}, "reverse at 125 °C": {"log10_per_second": {"HSE06": -22.0, "HISS": -23.9, "r²SCAN": -21.1, "r²SCAN+rVV10": -20.9, "RPBE": -21.8}, "spread_in_decades": 3.0, "rate_over_that_with_D_for_every_moving_H": 1.7}, "reverse at 400 °C": {"log10_per_second": {"HSE06": -7.5, "HISS": -8.6, "r²SCAN": -7.0, "r²SCAN+rVV10": -6.9, "RPBE": -7.4}, "spread_in_decades": 1.7, "rate_over_that_with_D_for_every_moving_H": 1.9}}, "electrons_in_HSE06": {"gap of Si₀.₇₅Ge₀.₂₅, eV": 0.91, "start": {"iao_charges": {"H209": -0.18, "H210": 0.0, "H211": 0.01, "Si112": 1.58}}, "top": {"iao_charges": {"H209": -0.11, "H210": -0.2, "H211": 0.14, "Si112": 1.59}, "localised orbitals over the valence edge of Si₀.₇₅Ge₀.₂₅": [{"eV": -2.3, "spin": "both", "filling": 1.0, "largest_shares": {"H210": 0.29, "H209": 0.21, "O195": 0.07, "O151": 0.06}}]}, "end": {"iao_charges": {"H209": 0.0, "H210": -0.18, "H211": -0.01, "Si112": 1.59}}}, "ends_in_HSE06": {"start": [{"atom": "H209", "bonds_angstrom": {"Si112": 1.466}}, {"atom": "H210", "bonds_angstrom": {"H211": 0.739}}, {"atom": "H211", "bonds_angstrom": {"H210": 0.739}}, {"atom": "Si112", "bonds_angstrom": {"H209": 1.466, "O195": 1.613, "O199": 1.624, "O151": 1.64}, "bond_angles_degrees": [105.6, 109.1, 109.2, 109.5, 110.0, 113.3]}], "end": [{"atom": "H209", "bonds_angstrom": {"H211": 0.744}}, {"atom": "H210", "bonds_angstrom": {"Si112": 1.464}}, {"atom": "H211", "bonds_angstrom": {"H209": 0.744}}, {"atom": "Si112", "bonds_angstrom": {"H210": 1.464, "O195": 1.614, "O199": 1.62, "O151": 1.638}, "bond_angles_degrees": [106.1, 108.3, 109.4, 109.8, 110.6, 112.6]}]}, "near_atoms_in_HSE06_angstrom": {"start": {"H211": [0.08, 0.58, 1.86], "H209": [-0.25, -0.25, -0.39], "H210": [0.27, 0.0, 2.28], "Si112": [-0.88, -1.42, 0.22], "O199": [-1.98, -0.94, 1.32], "O151": [0.27, -2.41, 0.84], "O195": [-1.62, -2.28, -0.92], "O178": [0.24, 2.73, 1.11], "O143": [2.49, -1.97, -0.44], "O202": [2.47, 1.53, 1.62], "Si130": [1.58, -3.14, 0.24], "Si129": [-2.86, -0.08, 2.37], "Si142": [-0.9, 3.65, 0.43], "Si133": [1.66, 2.92, 1.84], "O161": [2.29, -0.64, 3.2], "Si120": [3.27, 0.31, 2.33], "O154": [-2.01, 0.4, 3.66], "Si121": [-2.31, -2.77, -2.27], "H115": [-1.0, 3.34, -2.39], "O145": [-2.16, -1.65, -3.43], "H111": [-0.57, 2.42, 3.54], "O114": [-1.43, 2.92, -3.13], "O205": [0.45, -2.45, 4.0], "Si1": [-1.13, 1.48, 4.52], "O158": [2.25, 2.58, -3.44], "O187": [1.45, 3.25, 3.41], "Si4": [1.58, -1.34, 4.5], "O206": [1.99, -1.63, -4.65], "O172": [1.7, 0.84, -5.41], "Si127": [1.76, 2.4, -4.97], "O192": [-2.25, -0.03, -5.46], "O157": [0.3, 3.02, -5.19], "Si135": [2.7, -0.42, -5.47]}, "top, those over 0.1 Å from the start": {"H211": [0.0, 0.0, 0.0], "H209": [-0.38, -0.23, -0.91], "H210": [0.13, -0.21, 1.1], "Si112": [-0.79, -1.34, 0.32], "O199": [-2.08, -0.88, 1.2], "O195": [-1.5, -2.18, -0.9], "O161": [2.19, -0.62, 3.16], "O154": [-1.9, 0.39, 3.57], "Si121": [-2.24, -2.72, -2.21]}, "end, those over 0.1 Å from the start": {"H211": [0.45, 0.07, -2.84], "H209": [-0.13, 0.54, -2.79], "H210": [-0.07, -0.19, -0.22], "Si112": [-0.78, -1.37, 0.27], "O199": [-1.87, -0.9, 1.37], "O195": [-1.53, -2.13, -0.95], "O161": [2.17, -0.63, 3.14]}}, "run_times": ["r²SCAN relaxation in our DFT code (208 atoms): 37 s on 16 vCPUs (AMD EPYC).", "r²SCAN single point with a search for lower states in our DFT code, 4 runs (208 to 210 atoms): 97 to 379 s each on 16 vCPUs (AMD EPYC, AMD EPYC 9755, Intel Xeon).", "sketches of the reaction's routes from a model of springs: 6 s on 2 vCPUs (AMD EPYC).", "searches for saddles and their ends with a learned potential, and not DFT (210 atoms): 23 s on one shared H100.", "r²SCAN single point in our DFT code, 3 runs (210 atoms): 43 to 71 s each on 16 vCPUs (Intel Xeon, Intel Xeon 6975P-C).", "r²SCAN relaxation of a reaction's end in our DFT code, 2 runs (210 atoms): 63 to 150 s each on 16 vCPUs (AMD EPYC, Intel Xeon).", "r²SCAN elastic band in our DFT code (210 atoms): 4,054 s on 16 vCPUs (Intel Xeon).", "HSE06 relaxation in our DFT code (208 atoms): 221 s on 16 vCPUs (AMD EPYC).", "HSE06 single point with a search for lower states in our DFT code, 4 runs (208 to 210 atoms): 29 to 34 s each on one H100.", "HSE06 relaxation of a reaction's end in our DFT code, 2 runs (210 atoms): 258 to 360 s each on 16 vCPUs (AMD EPYC, Intel Xeon).", "HSE06 elastic band in our DFT code (210 atoms): 1,837 s on 32 vCPUs (Intel Xeon).", "HISS single point with a search for lower states in our DFT code, 3 runs (210 atoms): 44 to 45 s each on one H100.", "HISS single point with a search for lower states in our DFT code (208 atoms): 58 s on one H200.", "RPBE single point with a search for lower states in our DFT code, 4 runs (208 to 210 atoms): 51 to 184 s each on 16 vCPUs (AMD EPYC, AMD EPYC 9755, Intel Xeon).", "r²SCAN+rVV10 single point with a search for lower states in our DFT code, 4 runs (208 to 210 atoms): 75 to 288 s each on 16 vCPUs (AMD EPYC, Intel Xeon).", "r²SCAN displacements of hydrogen in our DFT code, 3 runs (210 atoms): 349 to 631 s each on 16 vCPUs (AMD EPYC, Intel Xeon)."]}